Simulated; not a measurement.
{"series": "AlH(CH3)2Cl* + TiCl3* → Ti(CH3)Cl3* + AlH(CH3)Cl*, on the clean faces of conductors", "what_changes": "the face", "about": "These values are gathered from the members' own records, and the series may have further members that aren't given here. A pair of members is compared in the methods that have both. The methods disagree on it if two put it in opposite orders, each by more than any stated margin, and it's otherwise too close to tell if one is within that margin. Signs are counted likewise. A percentage is null where the mean size is within the margin. Agreement between methods doesn't show that they're right.", "quantities": [{"quantity": "the reaction's energy, in eV", "methods_and_checks": ["Plane-wave PAW DFT. rev-vdW-DF2 made the structures and vibrations, from starts that learned potentials proposed, and r²SCAN+rVV10, optB88-vdW and RPBE are single points on those structures. optB88-vdW is close kin to rev-vdW-DF2, so their agreement shows little, and RPBE has no dispersion, so it binds large fragments too weakly. A star marks what is adsorbed. Each fragment is alone in its cell on a clean face, where a film that grows is crowded and rough. Energies are electronic, with no zero-point energy unless they say so. Against 9 binding energies of H, O and small molecules on Ru, Rh and Ir, derived from measurements, the mean absolute error was 0.33 eV (29% of the mean size) in rev-vdW-DF2, 0.49 (43%) in r²SCAN+rVV10, 0.33 (29%) in optB88-vdW and 0.29 (25%) in RPBE. In rev-vdW-DF2, all of them were too strong. RPBE's error is mostly that of NH₃ and two alkanes, which it binds too weakly or not at all. In rev-vdW-DF2, 7 differences between them of over 0.2 eV (0.61 on average) were 25% off, and 100% had the right sign. So rev-vdW-DF2 missed our pass mark (0.2 eV and 25%, with differences under 50% off and 85% right in sign). Trends between faces are barely tested. No measured case had a halogen, a precursor or a large ligand, or was on Mo or a compound. In all 26 whole reactions that were checked against tabulated enthalpies (of metal halides, carbonyls and RuO₄), all four methods put the way from the gaseous precursor to the film too far uphill, by a mean 1.6 to 1.9 eV a molecule (47% to 57% of the mean size). Their spread doesn't show this error, and how it's shared among the steps is unknown."], "members": [{"member": "Al₃Ti(110)", "note": "TiCl3* has a moment in r²SCAN+rVV10 that differs from rev-vdW-DF2's by over 2 μB, so that energy may include the slab's own magnetism.", "rev-vdW-DF2": -0.45, "r²SCAN+rVV10": -0.35, "optB88-vdW": -0.45, "RPBE": -0.43}, {"member": "γ-TiAl(110)", "note": "AlH(CH3)2Cl* is 0.19 eV higher in rev-vdW-DF2 in the lowest pose found with no bond past the usual limit. TiCl3* has a moment, but r²SCAN+rVV10 would make the whole slab a magnet. So that method ran without spin, and its energy includes rev-vdW-DF2's change with spin, of -0.01 eV. TiCl3* has a moment in RPBE that differs from rev-vdW-DF2's by over 2 μB, so that energy may include the slab's own magnetism.", "rev-vdW-DF2": -0.42, "r²SCAN+rVV10": -0.4, "optB88-vdW": -0.48, "RPBE": -0.43}]}, {"quantity": "the barrier, as the rise from the reactants to the highest of them, the top and the products, in eV"}]}